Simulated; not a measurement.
{"formula": "Y2ScRuGa3Ge2", "space_group": "Amm2", "property": "plasma frequency and Fermi velocity", "method": {"name": "r²SCAN", "program": "The DFT code and BoltzTraP2 26.3.1", "known_error": "In our tests on 28 metals, its plasma frequencies missed the measured ones by 13% in the median and were mostly too high, most of all in the magnets Fe and FeSn, at 1.7 and 2.6 times the measured."}, "notes": ["BoltzTraP2 interpolated the bands from 522 irreducible k-points. The sums over the Fermi surface are at 300 K, without spin–orbit coupling. The plasma frequency is Drude's, unscreened. All electrons are taken to have one mean free path λ, which isn't calculated. Correlations that make electrons heavier are left out."], "structure": {"cell": {"a": 4.177, "b": 11.787, "c": 6.924}, "sites": [["Y", "4d", 0, 0.2076, 0], ["Sc", "2a", 0, 0, 0.3853], ["Ru", "2a", 0, 0, 0.7732], ["Ga", "2b", 0.5, 0, 0.0176], ["Ga", "4e", 0.5, 0.1151, 0.6714], ["Ge", "4e", 0.5, 0.1599, 0.2901]], "relaxed_in": "r²SCAN", "starting_structure": "a calculated one from the Open Quantum Materials Database"}, "values": {"plasma_frequency_eV": 1.97, "rms_fermi_velocity_1e5_m_per_s": 3.31, "resistivity_times_mean_free_path_1e-16_ohm_m2": 44.4, "lowest_plasma_frequency_eV": 1.66, "highest_plasma_frequency_eV": 2.36, "resistivity_times_mean_free_path_along_best_axis_1e-16_ohm_m2": 31.9, "resistivity_times_mean_free_path_along_worst_axis_1e-16_ohm_m2": 59.8}, "ground_state": {"method": "r²SCAN", "program": "dft", "energy_above_hull_meV_per_atom": 2, "magnetic_order": "none"}, "notes_on_the_results": {"notes": ["The plasma frequency is 2.36 eV along a, 1.81 along c and 1.66 along b, with a root mean square of 1.97. On their own k-mesh, these sums have 0.26 states per eV and atom at the Fermi level.", "The resistivity times λ is 31.9 × 10⁻¹⁶ Ω m² along a, 51.3 along c and 59.8 along b, with a harmonic mean of 44.4."]}, "run_times": {"this_property": ["r²SCAN single point with band energies (9 atoms, 288 k-points, bands at 80 k-points): 22 s on 4 vCPUs (AMD EPYC).", "r²SCAN single point with band energies, 4 runs (9 atoms, 288 k-points): from 17 s (bands at 217 k-points) to 25 s (bands at 522 k-points) on 16 vCPUs (AMD EPYC), summing to 84 s.", "BoltzTraP2, band interpolation and Boltzmann transport, 3 runs (9 atoms, 5 bands): from 4 s (217 irreducible k-points) to 5 s (80 irreducible k-points) on 4 vCPUs (Intel Xeon), summing to 13 s.", "Together these used 25 vCPU-minutes."]}}